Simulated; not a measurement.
{"formula": "Ca2Fe2Si2C", "space_group": "C2/m", "property": "Bader charges", "method": {"name": "r²SCAN, with Bader's analysis of the density", "program": "our DFT code", "known_error": "In our tests on over 100 crystals, our DFT code's and VASP's mean charges of an element differed by 0.01 e in the median, and by about 0.3 e at most, in perchlorates, where our DFT code's match a calculation with all the electrons."}, "notes": ["A Bader charge is not an oxidation state: in a salt it's usually smaller, and in an alloy it also counts how the atoms share the space.", "Our own script averages the atoms' charges, and gives any maximum of the density on a bond between two like atoms of a non-metal or metalloid to those atoms.", "Electrons between the atoms, as in an electride, count as an atom's unless the density has a maximum there.", "The remaining notes are on the crystal's structure and ground state.", "r²SCAN puts the magnetic metals Cr, Fe and Co too low in energy beside many of their compounds, so one that has been made can seem unstable, most of all where that element is among its competing phases.", "r²SCAN can give a metal moments that are too large, or that the real one lacks, and can choose the wrong order."], "values": {"mean_charges_e": {"Ca": 1.38, "Fe": -0.13, "Si": -0.62, "C": -1.26}, "mean_basin_volumes_Å3": {"Ca": 12.9, "Fe": 14.3, "Si": 21.6, "C": 14.5}}, "structure": {"cell": {"a": 10.678, "b": 3.975, "c": 6.981, "beta": 130.8}, "sites": [["Ca", "4i", 0.4351, 0, 0.7029], ["Fe", "4i", 0.1976, 0, 0.0886], ["Si", "4i", 0.1631, 0, 0.7273], ["C", "2a", 0, 0, 0]], "relaxed_in": "r²SCAN", "starting_structure": "a calculated one, made by putting other elements into a structure from the Materials Project or the Crystallography Open Database and relaxing it with the learned potential PET-OMat"}, "ground_state": {"method": "r²SCAN", "program": "our DFT code", "energy_above_hull_meV_per_atom": 65, "magnetic_order": "antiferromagnetic"}, "run_times": {"this_property": ["Our DFT code, r²SCAN single point with Bader charges (7 atoms, 756 k-points, spin-polarised): 81 s on 16 vCPUs (AMD EPYC)."]}}